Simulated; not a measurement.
{"formula": "Mo3Se4", "space_group": "R-3", "property": "Raman spectrum", "method": {"name": "harmonic modes at Γ, from force constants by perturbation theory in r²SCAN", "program": "The DFT code, with our own scripts for the modes and their symmetries", "known_error": "In our tests on 8 metals, half of 23 measured Raman lines were met within 2.1%, but three were 13 to 15% off."}, "notes": ["Only a few kinds of bond are examined in naming a mode's motion, so it may also stretch others.", "The lines' areas aren't calculated.", "The k-points can move a metal's low modes far: in our tests a denser mesh raised one by half in one metal, and made a large imaginary one real in another."], "caution": "Some of these results are doubtful; see the notes after them.", "structure": {"cell": {"a": 9.731, "c": 11.362}, "sites": [["Mo", "18f", 0.0148, 0.164, 0.3993], ["Se", "6c", 0, 0, 0.2208], ["Se", "18f", 0.0118, 0.3751, 0.25]], "relaxed_in": "r²SCAN", "starting_structure": "a measured one from the Crystallography Open Database"}, "values": {"lines_allowed_by_symmetry": 14, "strongest_line_cm-1": null, "strongest_line_percent_of_area": null, "strongest_line_efficiency_1e-9_per_cm_per_sr": null, "total_efficiency_1e-9_per_cm_per_sr": null, "lines": [{"frequency_cm-1": 74, "symmetry": "Ag", "kinetic_energy_and_motion": "Se 73%, Mo 27%"}, {"frequency_cm-1": 81, "symmetry": "Eg", "kinetic_energy_and_motion": "Se 73%, Mo 27%"}, {"frequency_cm-1": 109, "symmetry": "Eg", "kinetic_energy_and_motion": "Se 91%"}, {"frequency_cm-1": 125, "symmetry": "Ag", "kinetic_energy_and_motion": "Se 54%, Mo 46%"}, {"frequency_cm-1": 145, "symmetry": "Eg", "kinetic_energy_and_motion": "Se 73%, Mo 27%"}, {"frequency_cm-1": 160, "symmetry": "Ag", "kinetic_energy_and_motion": "Se 91%"}, {"frequency_cm-1": 181, "symmetry": "Eg", "kinetic_energy_and_motion": "Se 56%, Mo 44%"}, {"frequency_cm-1": 187, "symmetry": "Ag", "kinetic_energy_and_motion": "Mo 66%, Se 34%; stretches Mo–Se"}, {"frequency_cm-1": 192, "symmetry": "Eg", "kinetic_energy_and_motion": "Mo 57%, Se 43%; stretches Mo–Se"}, {"frequency_cm-1": 200, "symmetry": "Eg", "kinetic_energy_and_motion": "Mo 63%, Se 37%; stretches Mo–Se"}, {"frequency_cm-1": 232, "symmetry": "Ag", "kinetic_energy_and_motion": "Se 97%; stretches Mo–Se"}, {"frequency_cm-1": 248, "symmetry": "Ag", "kinetic_energy_and_motion": "Mo 82%, Se 18%"}, {"frequency_cm-1": 279, "symmetry": "Eg", "kinetic_energy_and_motion": "Mo 73%, Se 27%; stretches Mo–Se"}, {"frequency_cm-1": 300, "symmetry": "Ag", "kinetic_energy_and_motion": "Mo 66%, Se 34%; stretches Mo–Se"}], "optical_modes_by_where_symmetry_allows_them": {"Raman": "7Ag + 7Eg", "infrared": "6Au + 6Eu"}}, "ground_state": {"method": "r²SCAN", "program": "dft", "energy_above_hull_meV_per_atom": 38, "magnetic_order": "none"}, "notes_on_the_results": {"notes": ["In r²SCAN the crystal has no gap, so any laser would be in resonance.", "A separate calculation of its harmonic spectrum, by frozen waves, found no imaginary mode at its own wavevectors.", "The remaining notes are on the crystal's structure and ground state.", "Its volume ends 5% larger than in the measured structure from which it began, which is beyond the usual error."]}, "run_times": {"this_property": ["r²SCAN DFPT Γ-point phonons with their ground state (14 atoms, 275 k-points): 39 min on 16 vCPUs (AMD EPYC)."]}}